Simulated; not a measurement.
{"formula": "Mn2Ru(CN)6", "space_group": "P-31m", "property": "Bader charges", "method": {"name": "r²SCAN, with Bader's analysis of the density", "program": "our DFT code", "known_error": "In our tests on over 100 crystals, our DFT code's and VASP's mean charges of an element differed by 0.01 e in the median, and by about 0.3 e at most, in perchlorates, where our DFT code's match a calculation with all the electrons."}, "notes": ["A Bader charge is not an oxidation state: in a salt it's usually smaller, and in an alloy it also counts how the atoms share the space.", "Our own script averages the atoms' charges, and gives any maximum of the density on a bond between two like atoms of a non-metal or metalloid to those atoms.", "The remaining notes are on the crystal's structure and ground state.", "r²SCAN can choose the wrong magnetic order, or give one to a crystal that really has none."], "caution": "The crystal's structure or ground state is in some doubt; see the notes after the results.", "values": {"mean_charges_e": {"Mn": 1.58, "Ru": 1.11, "C": 0.88, "N": -1.59}, "mean_basin_volumes_Å3": {"Mn": 10.5, "Ru": 12.8, "C": 11.0, "N": 18.0}}, "structure": {"cell": {"a": 6.022, "c": 6.742}, "sites": [["Mn", "2c", "1/3", "2/3", 0], ["Ru", "1b", 0, 0, 0.5], ["C", "6k", 0.2577, 0, 0.3133], ["N", "6k", 0.3885, 0, 0.1842]], "relaxed_in": "r²SCAN", "starting_structure": "a calculated one from the Open Quantum Materials Database"}, "ground_state": {"method": "r²SCAN", "program": "our DFT code", "energy_above_hull_meV_per_atom": 149, "magnetic_order": "antiferromagnetic"}, "notes_on_the_results": {"notes": ["The remaining notes are on the crystal's structure and ground state.", "Without a U, the gap in r²SCAN of a compound with moments on an open d shell can be several times too narrow."]}, "run_times": {"this_property": ["Our DFT code, r²SCAN single point with Bader charges (30 atoms, 96 k-points, spin-polarised): 23 s on 16 vCPUs (AMD EPYC)."]}}